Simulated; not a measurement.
{"formula": "Pd4Bi3", "space_group": "I4/mmm", "property": "orbital make-up of the electronic states", "method": {"name": "r²SCAN, with Löwdin's projections of the states", "program": "our DFT code", "known_error": "In our tests on 61 crystals, our DFT code and VASP agreed within 0.05 eV on a centre and 1 point on a share nine times in ten, but another choice of orbitals often changes a share by 10 to 60% of itself, and typically moves a centre by 0.1 eV, or by 0.3 for an early metal's d and 0.7 for a metal's p."}, "notes": ["Our DFT code projects the states on free atoms' orbitals, made orthogonal by Löwdin's method, and our own script averages over energy, so counts and shares are approximate.", "A shell's centre is the mean energy of the middle 80% of its filled states, over all its element's atoms, and its marks are the means around their 10% and 90% points. Its count includes its share of the bonds, so a formally empty shell has one too.", "Energies are from the Fermi level, and states are counted down to −12 eV, or −17 for Bi 6s and Bi 6p. A shell may have gaps between its marks, so its centre is a mean and needn't be a level. Weight in a distant band can pull a mark far out, and the centre too.", "Densities of states are of both spins, and are converged to about 5%, except beside narrow peaks and in dips. Those at the Fermi level are averaged over about 0.1 eV, so beside a steep edge they take in its tail.", "The rest of the states lies in shells that aren't named, such as most elements' outer s, or in no orbital, as between the atoms. Most metals' empty p shells aren't projected on, so their neighbours' counts and shares take in part of that weight.", "These states are calculated without spin–orbit coupling, which would split Bi 6p."], "values": {"filled_shells": {"Pd 4d": {"electrons_per_atom": 9.4, "centre_eV": -2.72, "lower_mark_eV": -4.4, "upper_mark_eV": -1.4}, "Bi 6s": {"electrons_per_atom": 1.8, "centre_eV": -10.78, "lower_mark_eV": -12.6, "upper_mark_eV": -2.6}, "Bi 6p": {"electrons_per_atom": 3.0, "centre_eV": -3.68, "lower_mark_eV": -6.2, "upper_mark_eV": -0.7}}, "states_at_the_fermi_level_per_eV_per_atom": 0.28, "mean_states_per_eV_per_atom_in_ranges_from_the_fermi_level": {"−1.5 to 0 eV": 0.61, "−0.3 to 0 eV": 0.34, "0 to 0.3 eV": 0.32, "0 to 1.5 eV": 0.36}, "shares_at_the_fermi_level_percent": {"Bi 6p": 50, "Pd 4d": 33, "Bi 6s": 7, "the rest": 10}, "states_at_the_fermi_level_per_eV_per_atom_of_its_element": {"Pd 4d": 0.16, "Bi 6s": 0.047, "Bi 6p": 0.32}}, "structure": {"cell": {"a": 3.567, "c": 22.155}, "sites": [["Pd", "4e", 0, 0, 0.2832], ["Pd", "4e", 0, 0, 0.4218], ["Bi", "2a", 0, 0, 0], ["Bi", "4e", 0, 0, 0.1541]], "relaxed_in": "r²SCAN", "starting_structure": "a calculated one from the Alexandria database"}, "ground_state": {"method": "r²SCAN", "program": "our DFT code", "energy_above_hull_meV_per_atom": 85, "magnetic_order": "none"}, "notes_on_the_results": {"notes": ["Within 1.5 eV of the Fermi level the density of states, per eV and atom and averaged over about 0.1 eV, is highest (1.77) at the lower end of that range. Within 1.5 eV of the Fermi level it is lowest (0.27) at +0.05 eV."]}, "run_times": {"this_property": ["Our DFT code, r²SCAN single point with density of states (7 atoms, 10×10×10 k-mesh, 19×19×19 k-mesh for the density of states): 33 s on 16 vCPUs (AMD EPYC)."]}}